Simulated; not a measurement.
{"material": "amorphous Hf₀.₇Ta₀.₃O₂.₁₅ on monolayer MoS₂", "family": "amorphous insulators on monolayer channels", "design": {"channel": "MoS2", "host": "Hf", "guest": "Ta", "share": 0.3, "nitrogen": 0}, "what": "one periodic stack of amorphous Hf₀.₇Ta₀.₃O₂.₁₅ and monolayer MoS₂, with two interfaces", "formula": "Hf24Mo12Ta10H8O77S24", "method": "A stack is periodic, with one perfect trigonal prismatic sheet of 12 formula units between the two faces of a film of the insulator. The film was melted and quenched alone by the learned potential PET-MAD, with every mass set to 25 u, and four hydrogens on each face, which extra anions balance (two H₂O in an oxide). Restraints kept it within 21 Å, the anions apart, and each hydrogen on an anion near its face. That potential, with D3's dispersion, laid the sheet on the film and set the stack's height. Then r²SCAN+rVV10 relaxed its atoms for up to about eight steps at Γ, and r²SCAN at one other k-point lined up the sheet and the film's middle by the potentials at their atoms. The insulator's edges are medians over 6 cells of the glass alone, which PET-MAD quenched and r²SCAN relaxed. They are from PBE0 with 1/ε∞ of exact exchange, in one snapshot of PET-MAD's zero-point and 300 K vibrations. The sheet is cut from the 2H crystal, as r²SCAN+rVV10 relaxes that. Its edges are the free sheet's in HSE06, each moved as spin–orbit coupling moves r²SCAN's. The code is our DFT code, but for the crystal, the spin–orbit shifts and the glass's ε∞, which are VASP's.", "check_against_measurements": {"summary": "This method failed its check, against 20 barriers for holes by photoemission on MoS₂ and WS₂ of one or more layers. A change of insulator was 1.31 eV off (root mean square), where 0.5 was allowed and predicting no change gives 1.28. The values were 1.0 eV off, and the worst, one each of TiO₂ and ZnO, 2.5 eV. Three changes of channel on silica were 0.95 eV off, against 0.57. Six conduction edges by internal photoemission were from 0.4 eV too low to 1.4 eV too high. These figures are from before hydrogen was tethered to the anions in the melt. The channel's gap, which the barrier for electrons subtracts, is unchecked, as are the density, the permittivity and the bonds.", "properties": {}}, "caveats": ["The barriers rest on the dipoles of the film's faces, which the potential and the assumed amount of hydrogen set, and the standard errors leave that out. The potential feels no long-range field, and nothing keeps a film unpolarised. So a stack's barriers are for the film's middle, between faces whose own can differ by 2 eV. An insulator that is grown on a sheet may meet it quite differently, and its screening of the sheet's gap isn't included.", "A stack has a gap if r²SCAN gives it over 0.3 eV at its one k-point. The others are averaged in, and the mean is unsound if they are the majority.", "By our own rule, a cell is partly crystallised if its cations' strongest Bragg peak is over half a perfect crystal's. Glassy ones have 0.15 to 0.4 of it, and some lie between.", "The hybrid's gaps of these glasses can miss those of real films by about 2 eV either way. Silica's is 9.9 eV against a measured 8.9 (Afanas'ev and Stesmans, 2000).", "The quick quench leaves defects in some films, such as molecules of water, or silicon with under four anions."], "against_photoemission": "This very pair wasn't compared. In the check's HfO₂ on multilayer MoS₂, the barrier for holes is 0.19 eV above the median of 2 series of measurements (whose values span 0.2 eV). This design may miss by another amount.", "this_stack": {"electron_barrier_ev": 1.461, "hole_barrier_ev": 2.223, "r2scan_gap_at_one_k_point_ev": 2.141}, "mean_of_all_stacks": {"electron_barrier_ev": 1.835, "hole_barrier_ev": 1.841, "percent_with_a_gap": 100.0}, "partly_crystallised": false, "strongest_bragg_peak_of_the_cations": 0.244, "closest_pair_across_without_hydrogen": {"atoms": "S–O", "angstrom": 2.89}, "hydrogens_on_no_anion": 0, "oxygens_with_two_or_more_hydrogens": 1, "quench_ps": 14.7, "structure_from_learned_potential": {"lattice_angstrom": [[11.0, 0.0, 0.0], [-5.5, 9.526, 0.0], [0.0, 0.0, 24.76]], "sites_fractional": [["Mo", 0.1588, 0.6508, 0.062], ["S", 0.825, 0.3168, 0.0002], ["S", 0.8254, 0.318, 0.1258], ["Mo", 0.3255, 0.9849, 0.063], ["S", 0.9905, 0.6513, 1.0], ["S", 0.9919, 0.6494, 0.1242], ["Mo", 0.1591, 0.1517, 0.0631], ["S", 0.8248, 0.8183, 0.0002], ["S", 0.8252, 0.8185, 0.1258], ["Mo", 0.3262, 0.4845, 0.0631], ["S", 0.9922, 0.1508, 0.0004], ["S", 0.9923, 0.1512, 0.1259], ["Mo", 0.492, 0.8181, 0.0631], ["S", 0.1591, 0.4827, 0.0005], ["S", 0.1589, 0.485, 0.1252], ["Mo", 0.4917, 0.3179, 0.0632], ["S", 0.1592, 0.9853, 0.0003], ["S", 0.1591, 0.9853, 0.1257], ["Mo", 0.6585, 0.6519, 0.0631], ["S", 0.3258, 0.318, 0.0004], ["S", 0.3256, 0.3183, 0.1261], ["Mo", 0.8252, 0.9847, 0.0631], ["S", 0.4922, 0.6518, 0.0004], ["S", 0.4921, 0.6519, 0.1259], ["Mo", 0.6584, 0.1508, 0.0632], ["S", 0.3261, 0.8188, 1.0], ["S", 0.3244, 0.8177, 0.1255], ["Mo", 0.8243, 0.4835, 0.0625], ["S", 0.4923, 0.1516, 0.0005], ["S", 0.4919, 0.1515, 0.1259], ["Mo", 0.9916, 0.8182, 0.0629], ["S", 0.6577, 0.4848, 0.0002], ["S", 0.6589, 0.4855, 0.1257], ["Mo", 0.9918, 0.3167, 0.063], ["S", 0.6586, 0.9848, 0.0004], ["S", 0.6585, 0.9847, 0.126], ["Hf", 0.0032, 0.092, 0.6859], ["Hf", 0.5587, 0.1667, 0.4103], ["O", 0.238, 0.6786, 0.3297], ["Ta", 0.1617, 0.8967, 0.7523], ["O", 0.9274, 0.8836, 0.4676], ["O", 0.8953, 0.7588, 0.3606], ["O", 0.5183, 0.6004, 0.5628], ["O", 0.7409, 0.5966, 0.6972], ["O", 0.2214, 0.249, 0.6682], ["O", 0.3316, 0.0712, 0.3957], ["O", 0.8607, 0.4464, 0.7106], ["Hf", 0.88, 0.3383, 0.6445], ["O", 0.6908, 0.6066, 0.4228], ["O", 0.6624, 0.2428, 0.7886], ["Hf", 0.9717, 0.8827, 0.5517], ["O", 0.4766, 0.8946, 0.4928], ["O", 0.959, 0.5132, 0.3323], ["O", 0.4773, 0.5334, 0.6673], ["O", 0.1139, 0.3756, 0.3129], ["Ta", 0.6907, 0.706, 0.3495], ["Hf", 0.7039, 0.4401, 0.7608], ["Hf", 0.2604, 0.7796, 0.4983], ["O", 0.2236, 0.3912, 0.5715], ["O", 0.312, 0.2297, 0.296], ["O", 0.6, 0.9767, 0.7373], ["O", 0.5143, 0.2812, 0.7167], ["Hf", 0.2677, 0.8538, 0.3687], ["O", 0.2815, 0.6658, 0.6623], ["O", 0.9021, 0.7574, 0.6227], ["O", 0.7751, 0.8431, 0.5659], ["O", 0.5002, 0.6824, 0.3663], ["O", 0.0831, 0.4269, 0.415], ["Ta", 0.0991, 0.4033, 0.7504], ["O", 0.3193, 0.3918, 0.3646], ["Ta", 0.1417, 0.2223, 0.3318], ["Hf", 0.5268, 0.5197, 0.4828], ["O", 0.2669, 0.406, 0.763], ["Ta", 0.2962, 0.8233, 0.6278], ["O", 0.8828, 0.1502, 0.6404], ["O", 0.3827, 0.3076, 0.5148], ["O", 0.1054, 0.6212, 0.8945], ["O", 0.1585, 0.8286, 0.6775], ["O", 0.4768, 0.326, 0.4223], ["Hf", 0.9112, 0.6923, 0.4371], ["O", 0.9487, 0.1626, 0.3639], ["O", 0.0775, 0.411, 0.6757], ["O", 0.8134, 0.5234, 0.8252], ["O", 0.5335, 0.466, 0.7822], ["O", 0.879, 0.5033, 0.4523], ["O", 0.4088, 0.2052, 0.6055], ["Hf", 0.2395, 0.2104, 0.5852], ["Ta", 0.5541, 0.1201, 0.7356], ["Hf", 0.2814, 0.5568, 0.3756], ["O", 0.9889, 0.7721, 0.2224], ["Hf", 0.6759, 0.9941, 0.6617], ["O", 0.3262, 0.7227, 0.4257], ["Hf", 0.0193, 0.5994, 0.8235], ["O", 0.9378, 0.697, 0.5219], ["O", 0.5722, 0.2542, 0.3367], ["O", 0.4228, 0.1046, 0.4873], ["O", 0.949, 0.3429, 0.5503], ["Ta", 0.2913, 0.1566, 0.4561], ["O", 0.2136, 0.8602, 0.565], ["O", 0.9714, 0.3827, 0.8155], ["Hf", 0.9821, 0.8659, 0.2881], ["O", 0.1504, 0.5922, 0.7692], ["Hf", 0.392, 0.3686, 0.7151], ["O", 0.6894, 0.1902, 0.6769], ["O", 0.9725, 0.1942, 0.4869], ["O", 0.0959, 0.0151, 0.7404], ["O", 0.6706, 0.028, 0.575], ["Hf", 0.5515, 0.8495, 0.4218], ["O", 0.9543, 0.5407, 0.6125], ["O", 0.1494, 0.836, 0.8301], ["O", 0.9918, 0.7173, 0.7559], ["O", 0.3581, 0.0066, 0.7577], ["O", 0.8013, 0.9035, 0.6838], ["O", 0.7649, 0.7911, 0.2844], ["Hf", 0.9092, 0.034, 0.4305], ["O", 0.4953, 0.9747, 0.3792], ["Hf", 0.5414, 0.2542, 0.5454], ["O", 0.0448, 0.07, 0.285], ["O", 0.0591, 0.0398, 0.6098], ["O", 0.1399, 0.8013, 0.4358], ["O", 0.6595, 0.4587, 0.5256], ["O", 0.6802, 0.2196, 0.4852], ["O", 0.1183, 0.5785, 0.5121], ["Hf", 0.8745, 0.4922, 0.5322], ["Hf", 0.1318, 0.409, 0.4969], ["Hf", 0.705, 0.7192, 0.6424], ["O", 0.5876, 0.5204, 0.3138], ["O", 0.1604, 0.0707, 0.5156], ["Hf", 0.9419, 0.6464, 0.6767], ["O", 0.5635, 0.7906, 0.6314], ["O", 0.3595, 0.7301, 0.5671], ["O", 0.4599, 0.9732, 0.6488], ["Ta", 0.4642, 0.3442, 0.3402], ["O", 0.3232, 0.4828, 0.4632], ["O", 0.9824, 0.1997, 0.7458], ["O", 0.7667, 0.2408, 0.3915], ["Ta", 0.9384, 0.3419, 0.3596], ["Hf", 0.356, 0.5686, 0.6149], ["Hf", 0.5806, 0.8208, 0.5438], ["O", 0.7405, 0.8894, 0.3856], ["O", 0.1366, 0.1402, 0.4078], ["O", 0.7329, 0.0014, 0.475], ["O", 0.7279, 0.2962, 0.5801], ["O", 0.1587, 0.8842, 0.3157], ["Ta", 0.7892, 0.1653, 0.5246], ["O", 0.5758, 0.7224, 0.4747], ["O", 0.8024, 0.2549, 0.2862], ["H", 0.8351, 0.3117, 0.2539], ["H", 0.7133, 0.2496, 0.2967], ["H", 0.0546, 0.585, 0.321], ["H", 0.0728, 0.7664, 0.2181], ["H", 0.2267, 0.8715, 0.8551], ["H", 0.8797, 0.3002, 0.8187], ["H", 0.5276, 0.5288, 0.8074], ["H", 0.1123, 0.5509, 0.9151]]}, "structure_after_r2scan": {"lattice_angstrom": [[11.0, 0.0, 0.0], [-5.5, 9.526, 0.0], [0.0, 0.0, 24.76]], "sites_fractional": [["Mo", 0.1126, 0.6089, 0.0644], ["S", 0.7789, 0.2746, 0.0018], ["S", 0.7796, 0.2757, 0.1281], ["Mo", 0.2795, 0.9425, 0.0649], ["S", 0.9449, 0.6085, 0.0016], ["S", 0.9451, 0.6071, 0.1267], ["Mo", 0.1131, 0.1095, 0.0646], ["S", 0.779, 0.7755, 0.0021], ["S", 0.7806, 0.7755, 0.1285], ["Mo", 0.2799, 0.4423, 0.0651], ["S", 0.9454, 0.1083, 0.0019], ["S", 0.9467, 0.1092, 0.1281], ["Mo", 0.4461, 0.7756, 0.0657], ["S", 0.113, 0.4416, 0.0019], ["S", 0.1126, 0.4425, 0.1279], ["Mo", 0.446, 0.2756, 0.0651], ["S", 0.113, 0.9423, 0.0015], ["S", 0.113, 0.9435, 0.1273], ["Mo", 0.6132, 0.6091, 0.0654], ["S", 0.2801, 0.2762, 0.0018], ["S", 0.2792, 0.2754, 0.1282], ["Mo", 0.7795, 0.9419, 0.0653], ["S", 0.4467, 0.6096, 0.0024], ["S", 0.4462, 0.6085, 0.1285], ["Mo", 0.6127, 0.1085, 0.0653], ["S", 0.2809, 0.7764, 0.0022], ["S", 0.2779, 0.7751, 0.1282], ["Mo", 0.7787, 0.4414, 0.0646], ["S", 0.4465, 0.1091, 0.002], ["S", 0.4458, 0.1088, 0.1282], ["Mo", 0.9461, 0.7755, 0.0648], ["S", 0.6122, 0.4424, 0.0019], ["S", 0.6129, 0.4419, 0.1282], ["Mo", 0.9459, 0.2752, 0.0649], ["S", 0.6125, 0.9416, 0.0024], ["S", 0.6131, 0.9422, 0.1286], ["Hf", 0.0192, 0.1076, 0.685], ["Hf", 0.5735, 0.1803, 0.4098], ["O", 0.256, 0.6931, 0.3299], ["Ta", 0.1739, 0.9101, 0.7523], ["O", 0.941, 0.8984, 0.4673], ["O", 0.9109, 0.7727, 0.36], ["O", 0.5312, 0.6126, 0.5622], ["O", 0.7554, 0.6083, 0.696], ["O", 0.2369, 0.2643, 0.6666], ["O", 0.3474, 0.0886, 0.394], ["O", 0.8768, 0.4597, 0.7104], ["Hf", 0.8932, 0.3512, 0.6437], ["O", 0.7071, 0.6224, 0.4231], ["O", 0.674, 0.2533, 0.7874], ["Hf", 0.9852, 0.8963, 0.5509], ["O", 0.4911, 0.9084, 0.4928], ["O", 0.978, 0.5281, 0.3315], ["O", 0.4909, 0.5446, 0.6662], ["O", 0.1264, 0.3864, 0.3115], ["Ta", 0.7061, 0.7195, 0.349], ["Hf", 0.7162, 0.4506, 0.7595], ["Hf", 0.2754, 0.7929, 0.4981], ["O", 0.2379, 0.4048, 0.5703], ["O", 0.3257, 0.2437, 0.294], ["O", 0.6159, 0.9898, 0.7366], ["O", 0.5269, 0.2934, 0.7154], ["Hf", 0.2834, 0.8679, 0.3682], ["O", 0.2974, 0.6803, 0.6625], ["O", 0.9173, 0.7712, 0.6219], ["O", 0.7885, 0.8558, 0.5653], ["O", 0.5152, 0.6944, 0.3661], ["O", 0.0981, 0.4402, 0.4145], ["Ta", 0.1131, 0.42, 0.7487], ["O", 0.3309, 0.4005, 0.3643], ["Ta", 0.1551, 0.2334, 0.3302], ["Hf", 0.5423, 0.5347, 0.4829], ["O", 0.2803, 0.422, 0.7616], ["Ta", 0.31, 0.8366, 0.6278], ["O", 0.8974, 0.1645, 0.639], ["O", 0.3977, 0.3215, 0.514], ["O", 0.1128, 0.6331, 0.8948], ["O", 0.1726, 0.8418, 0.6774], ["O", 0.4932, 0.3406, 0.4212], ["Hf", 0.9267, 0.7078, 0.4368], ["O", 0.9627, 0.1769, 0.3636], ["O", 0.0935, 0.4264, 0.6735], ["O", 0.8254, 0.5348, 0.8234], ["O", 0.5481, 0.4808, 0.7808], ["O", 0.8961, 0.5189, 0.4514], ["O", 0.4206, 0.2133, 0.604], ["Hf", 0.254, 0.2238, 0.5843], ["Ta", 0.5661, 0.1305, 0.7345], ["Hf", 0.2976, 0.5695, 0.3755], ["O", 0.9968, 0.765, 0.2256], ["Hf", 0.6914, 0.0073, 0.6613], ["O", 0.3413, 0.7345, 0.4261], ["Hf", 0.0309, 0.6129, 0.8229], ["O", 0.9516, 0.7104, 0.5215], ["O", 0.5857, 0.2651, 0.3358], ["O", 0.4357, 0.1172, 0.4863], ["O", 0.9617, 0.3574, 0.5485], ["Ta", 0.3063, 0.1723, 0.455], ["O", 0.2267, 0.8719, 0.5647], ["O", 0.987, 0.3982, 0.8146], ["Hf", 0.9961, 0.8743, 0.2872], ["O", 0.162, 0.6085, 0.7675], ["Hf", 0.406, 0.3825, 0.7148], ["O", 0.7035, 0.2037, 0.6762], ["O", 0.9867, 0.2057, 0.4875], ["O", 0.1111, 0.031, 0.7394], ["O", 0.685, 0.0406, 0.5742], ["Hf", 0.5656, 0.8619, 0.4215], ["O", 0.9656, 0.5529, 0.6118], ["O", 0.1599, 0.8489, 0.8301], ["O", 0.004, 0.7314, 0.7551], ["O", 0.3708, 0.0165, 0.7572], ["O", 0.818, 0.9187, 0.6826], ["O", 0.7794, 0.8032, 0.2839], ["Hf", 0.9231, 0.0482, 0.4296], ["O", 0.5095, 0.988, 0.3796], ["Hf", 0.5552, 0.2665, 0.5447], ["O", 0.0574, 0.0789, 0.2845], ["O", 0.072, 0.0545, 0.6086], ["O", 0.1552, 0.815, 0.4352], ["O", 0.6741, 0.4721, 0.5251], ["O", 0.6933, 0.2347, 0.4849], ["O", 0.1349, 0.5917, 0.5117], ["Hf", 0.8871, 0.5054, 0.5312], ["Hf", 0.1464, 0.4219, 0.4964], ["Hf", 0.7202, 0.7327, 0.6418], ["O", 0.6028, 0.5322, 0.3143], ["O", 0.1761, 0.0844, 0.5145], ["Hf", 0.9563, 0.6599, 0.6759], ["O", 0.5783, 0.8034, 0.6312], ["O", 0.3734, 0.743, 0.5671], ["O", 0.4741, 0.9867, 0.6488], ["Ta", 0.4778, 0.3549, 0.3391], ["O", 0.3384, 0.4952, 0.4622], ["O", 0.9944, 0.2164, 0.7435], ["O", 0.7816, 0.255, 0.3916], ["Ta", 0.9531, 0.3557, 0.359], ["Hf", 0.3686, 0.5811, 0.6149], ["Hf", 0.5938, 0.8337, 0.5438], ["O", 0.7545, 0.9019, 0.3851], ["O", 0.1489, 0.1504, 0.4066], ["O", 0.7464, 0.0181, 0.4727], ["O", 0.7407, 0.307, 0.5796], ["O", 0.1736, 0.8982, 0.316], ["Ta", 0.8023, 0.1784, 0.5238], ["O", 0.5906, 0.7369, 0.4748], ["O", 0.816, 0.2669, 0.2861], ["H", 0.8478, 0.3214, 0.2533], ["H", 0.7259, 0.2602, 0.2962], ["H", 0.0738, 0.5985, 0.3197], ["H", 0.0775, 0.7543, 0.2192], ["H", 0.2347, 0.8854, 0.8563], ["H", 0.8957, 0.3149, 0.818], ["H", 0.5446, 0.5463, 0.8056], ["H", 0.1132, 0.5611, 0.9166]]}, "definitions": "The barrier for holes is the channel's valence edge less the insulator's, and that for electrons is the insulator's conduction edge less the channel's. By our own rule, the glass's valence edge passes over one filled level for every 20 anions, which in oxides usually puts it 0.2 to 0.7 eV under the highest, and with nitrogen can put it further. Its conduction edge passes over up to as many empty levels that are spread over fewer than ten atoms.", "run_times": ["r²SCAN and HSE06 on the channel in our DFT code, 2 runs (3 to 12 atoms): 8 to 30 s each on 16 vCPUs (AMD EPYC, Intel Xeon).", "melt, quench and vibrations of the glass with PET-MAD, 6 runs (104 atoms): 1,465 to 3,469 s each on 4 vCPUs (AMD EPYC, Intel Xeon).", "r²SCAN relaxation of the glass in our DFT code, 6 runs (104 atoms): 164 to 480 s each on 16 vCPUs (AMD EPYC).", "levels of the glass in our DFT code, once with HSE06 and twice with dielectric-dependent PBE0, 6 runs (104 atoms): 425 to 805 s each on 16 vCPUs (AMD EPYC, Intel Xeon).", "melt and quench of the film with PET-MAD, 16 runs (119 atoms): 692 to 2,290 s each on 4 vCPUs (AMD EPYC, Intel Xeon).", "relaxation of the sheet on the film with PET-MAD and D3, 16 runs (155 atoms): 461 to 688 s each on 4 vCPUs (AMD EPYC).", "r²SCAN+rVV10 relaxation of the stack in our DFT code, 16 runs (155 atoms): 71 to 231 s each on 16 vCPUs (AMD EPYC, Intel Xeon)."]}